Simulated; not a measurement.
{"material": "amorphous Zr₀.₉Ba₀.₁O₁.₉ on 4H-SiC", "family": "amorphous insulators on GaN and silicon carbide", "design": {"channel": "4H-SiC", "host": "Zr", "guest": "Ba", "share": 0.1, "nitrogen": 0}, "what": "one periodic stack of amorphous Zr₀.₉Ba₀.₁O₁.₉ and 4H-SiC(0001), with two interfaces", "formula": "Ba3Zr28C120H24O71Si120", "method": "Quenched from the melt with the learned potential PET-MAD, and partly relaxed in r²SCAN with the channel's inner planes held. The barriers use this stack's line-up, HSE06 edges for the channel, and dielectric-dependent PBE0 edges for the vibrating glass. The channel is two mirrored halves, whose backs are capped with hydrogen and face each other across a gap.", "check_against_measurements": {"summary": "Barriers for holes were compared with 18 photoemission values from three groups, mostly of simple oxides on GaN. A change of insulator within one group's values was 0.63 eV off, against 1.03 eV for predicting no change, but among the metal oxides alone it was hardly better than predicting no change. Barriers for electrons failed the same check (1.6 eV off, no better than no change), and oxynitrides, the interface's own dipole and the other properties are unchecked.", "properties": {"barrier for holes": {"bar": "missed, with an error in a change of 0.63 eV, where 0.5 was allowed and predicting no change gives 1.03", "least_change_taken_as_resolved": "0.65 eV"}}, "failed": {"barrier for electrons": "an error in a change of 1.63 eV, against a bar of 0.50 and 1.60 for predicting no change"}}, "known_limit": "Against 12 measured cases on GaN and SiC, ten of this method's conduction edges were within about 0.8 eV, as often high as low. MgO's was about 3 eV too low, and that of an oxide of Al and Ti 1.5 eV too high. So a change in the barrier for electrons between insulators was no better than predicting none.", "caveats": ["By our own rule, a cell is partly crystallised if its cations' strongest Bragg peak is over half a perfect crystal's. Glassy ones have 0.15 to 0.4 of it, and some lie between.", "The hybrid's gaps of these glasses can miss those of real films by about 2 eV either way. Silica's is 9.9 eV against a measured 8.9 (Afanas'ev and Stesmans, 2000), and MgO's barriers on GaN are 2.3 eV for holes and 0.1 for electrons, against a measured 1.2 and 2.8 (Supardan and colleagues, 2019)."], "quench_ps": 13.8, "partly_crystallised": false, "strongest_bragg_peak_of_the_cations": 0.476, "barriers_ev": {"electrons": 0.522, "holes": 1.913}, "r2scan_gap_at_one_k_point_ev": 2.857, "largest_force_left_ev_angstrom": 0.092, "structure_from_learned_potential": {"lattice_angstrom": [[9.228, 5.328, 0.0], [-9.228, 5.328, 0.0], [0.0, 0.0, 44.073]], "sites_fractional": [["Si", 0.0027, 0.5041, 0.6225], ["Si", 0.1663, 0.8352, 0.6224], ["Si", 0.0032, 0.0035, 0.6215], ["Si", 0.1683, 0.3355, 0.6225], ["Si", 0.3352, 0.6705, 0.6218], ["Si", 0.3384, 0.1723, 0.6217], ["Si", 0.5043, 0.5056, 0.6213], ["Si", 0.6682, 0.8369, 0.6204], ["Si", 0.5012, 0.0014, 0.6216], ["Si", 0.668, 0.3351, 0.6227], ["Si", 0.8321, 0.6697, 0.6214], ["Si", 0.8351, 0.1697, 0.6218], ["C", 0.1675, 0.6694, 0.6078], ["C", 0.3334, 0.0022, 0.6081], ["C", 0.1704, 0.1707, 0.6076], ["C", 0.3348, 0.5025, 0.6081], ["C", 0.5006, 0.8356, 0.6071], ["C", 0.5042, 0.3378, 0.6075], ["C", 0.6682, 0.67, 0.6065], ["C", 0.8361, 0.0038, 0.6075], ["C", 0.6679, 0.1693, 0.6078], ["C", 0.8348, 0.502, 0.6084], ["C", 0.0004, 0.8347, 0.6076], ["C", 0.0027, 0.3375, 0.6081], ["Si", 0.1665, 0.667, 0.5649], ["Si", 0.333, 0.0002, 0.565], ["Si", 0.1674, 0.1675, 0.5648], ["Si", 0.3333, 0.5002, 0.565], ["Si", 0.4998, 0.8336, 0.5646], ["Si", 0.5008, 0.334, 0.5647], ["Si", 0.6669, 0.667, 0.5643], ["Si", 0.8339, 0.0008, 0.5647], ["Si", 0.6668, 0.1673, 0.5649], ["Si", 0.8335, 0.5, 0.5651], ["Si", 0.0, 0.8334, 0.5648], ["Si", 0.0007, 0.3343, 0.565], ["C", 0.1667, 0.5, 0.5505], ["C", 0.3333, 0.8333, 0.5505], ["C", 0.1667, 1.0, 0.5505], ["C", 0.3333, 0.3333, 0.5505], ["C", 0.5, 0.6667, 0.5505], ["C", 0.5, 0.1667, 0.5505], ["C", 0.6667, 0.5, 0.5505], ["C", 0.8333, 0.8333, 0.5505], ["C", 0.6667, 1.0, 0.5505], ["C", 0.8333, 0.3333, 0.5505], ["C", 0.0, 0.6667, 0.5505], ["C", 0.0, 0.1667, 0.5505], ["Si", 0.1667, 0.5, 0.5075], ["Si", 0.3333, 0.8333, 0.5075], ["Si", 0.1667, 1.0, 0.5075], ["Si", 0.3333, 0.3333, 0.5075], ["Si", 0.5, 0.6667, 0.5075], ["Si", 0.5, 0.1667, 0.5075], ["Si", 0.6667, 0.5, 0.5075], ["Si", 0.8333, 0.8333, 0.5075], ["Si", 0.6667, 1.0, 0.5075], ["Si", 0.8333, 0.3333, 0.5075], ["Si", 0.0, 0.6667, 0.5075], ["Si", 0.0, 0.1667, 0.5075], ["C", 0.1667, 0.6667, 0.4932], ["C", 0.3333, 0.0, 0.4932], ["C", 0.1667, 0.1667, 0.4932], ["C", 0.3333, 0.5, 0.4932], ["C", 0.5, 0.8333, 0.4932], ["C", 0.5, 0.3333, 0.4932], ["C", 0.6667, 0.6667, 0.4932], ["C", 0.8333, 0.0, 0.4932], ["C", 0.6667, 0.1667, 0.4932], ["C", 0.8333, 0.5, 0.4932], ["C", 0.0, 0.8333, 0.4932], ["C", 0.0, 0.3333, 0.4932], ["Si", 0.1667, 0.6667, 0.4504], ["Si", 0.3333, 0.0, 0.4504], ["Si", 0.1667, 0.1667, 0.4504], ["Si", 0.3333, 0.5, 0.4504], ["Si", 0.5, 0.8333, 0.4504], ["Si", 0.5, 0.3333, 0.4504], ["Si", 0.6667, 0.6667, 0.4504], ["Si", 0.8333, 0.0, 0.4504], ["Si", 0.6667, 0.1667, 0.4504], ["Si", 0.8333, 0.5, 0.4504], ["Si", 0.0, 0.8333, 0.4504], ["Si", 0.0, 0.3333, 0.4504], ["C", 1.0, 0.5, 0.4362], ["C", 0.1667, 0.8333, 0.4362], ["C", 0.0, 0.0, 0.4362], ["C", 0.1667, 0.3333, 0.4362], ["C", 0.3333, 0.6667, 0.4362], ["C", 0.3333, 0.1667, 0.4362], ["C", 0.5, 0.5, 0.4362], ["C", 0.6667, 0.8333, 0.4362], ["C", 0.5, 1.0, 0.4362], ["C", 0.6667, 0.3333, 0.4362], ["C", 0.8333, 0.6667, 0.4362], ["C", 0.8333, 0.1667, 0.4362], ["Si", 1.0, 0.5, 0.3933], ["Si", 0.1667, 0.8333, 0.3933], ["Si", 0.0, 0.0, 0.3933], ["Si", 0.1667, 0.3333, 0.3933], ["Si", 0.3333, 0.6667, 0.3933], ["Si", 0.3333, 0.1667, 0.3933], ["Si", 0.5, 0.5, 0.3933], ["Si", 0.6667, 0.8333, 0.3933], ["Si", 0.5, 1.0, 0.3933], ["Si", 0.6667, 0.3333, 0.3933], ["Si", 0.8333, 0.6667, 0.3933], ["Si", 0.8333, 0.1667, 0.3933], ["C", 0.1667, 0.6667, 0.379], ["C", 0.3333, 0.0, 0.379], ["C", 0.1667, 0.1667, 0.379], ["C", 0.3333, 0.5, 0.379], ["C", 0.5, 0.8333, 0.379], ["C", 0.5, 0.3333, 0.379], ["C", 0.6667, 0.6667, 0.379], ["C", 0.8333, 0.0, 0.379], ["C", 0.6667, 0.1667, 0.379], ["C", 0.8333, 0.5, 0.379], ["C", 0.0, 0.8333, 0.379], ["C", 0.0, 0.3333, 0.379], ["H", 0.1667, 0.6667, 0.3547], ["H", 0.3333, 0.0, 0.3547], ["H", 0.1667, 0.1667, 0.3547], ["H", 0.3333, 0.5, 0.3547], ["H", 0.5, 0.8333, 0.3547], ["H", 0.5, 0.3333, 0.3547], ["H", 0.6667, 0.6667, 0.3547], ["H", 0.8333, 0.0, 0.3547], ["H", 0.6667, 0.1667, 0.3547], ["H", 0.8333, 0.5, 0.3547], ["H", 0.0, 0.8333, 0.3547], ["H", 0.0, 0.3333, 0.3547], ["Si", 0.0033, 0.5007, 0.0009], ["Si", 0.1647, 0.8318, 0.0008], ["Si", 0.9991, 0.9987, 0.9996], ["Si", 0.1694, 0.333, 0.9992], ["Si", 0.3292, 0.6659, 0.002], ["Si", 0.3336, 0.1641, 0.9988], ["Si", 0.4997, 0.5095, 0.9984], ["Si", 0.6687, 0.8351, 0.0009], ["Si", 0.5015, 0.9989, 0.0011], ["Si", 0.6677, 0.3359, 0.999], ["Si", 0.8318, 0.6666, 0.0019], ["Si", 0.8342, 0.1689, 0.9979], ["C", 0.1647, 0.6678, 0.0154], ["C", 0.3337, 0.9994, 0.0142], ["C", 0.1674, 0.1647, 0.0134], ["C", 0.3316, 0.4995, 0.0146], ["C", 0.5008, 0.8328, 0.0149], ["C", 0.4995, 0.3365, 0.0116], ["C", 0.6666, 0.6686, 0.015], ["C", 0.835, 0.0033, 0.0135], ["C", 0.6681, 0.1688, 0.0134], ["C", 0.8337, 0.4993, 0.0144], ["C", 0.9999, 0.8345, 0.0146], ["C", 0.0012, 0.3318, 0.0136], ["Si", 0.1661, 0.6668, 0.0577], ["Si", 0.3332, 0.0001, 0.0571], ["Si", 0.1669, 0.1663, 0.0567], ["Si", 0.333, 0.4995, 0.0571], ["Si", 0.5003, 0.8332, 0.0575], ["Si", 0.4998, 0.334, 0.0561], ["Si", 0.6661, 0.6668, 0.0574], ["Si", 0.8339, 0.0011, 0.0568], ["Si", 0.6674, 0.1675, 0.0567], ["Si", 0.8331, 0.4994, 0.0572], ["Si", 0.0002, 0.8339, 0.0574], ["Si", 0.0001, 0.3326, 0.0567], ["C", 0.1667, 0.5, 0.0713], ["C", 0.3333, 0.8333, 0.0713], ["C", 0.1667, 1.0, 0.0713], ["C", 0.3333, 0.3333, 0.0713], ["C", 0.5, 0.6667, 0.0713], ["C", 0.5, 0.1667, 0.0713], ["C", 0.6667, 0.5, 0.0713], ["C", 0.8333, 0.8333, 0.0713], ["C", 0.6667, 1.0, 0.0713], ["C", 0.8333, 0.3333, 0.0713], ["C", 0.0, 0.6667, 0.0713], ["C", 0.0, 0.1667, 0.0713], ["Si", 0.1667, 0.5, 0.1143], ["Si", 0.3333, 0.8333, 0.1143], ["Si", 0.1667, 1.0, 0.1143], ["Si", 0.3333, 0.3333, 0.1143], ["Si", 0.5, 0.6667, 0.1143], ["Si", 0.5, 0.1667, 0.1143], ["Si", 0.6667, 0.5, 0.1143], ["Si", 0.8333, 0.8333, 0.1143], ["Si", 0.6667, 1.0, 0.1143], ["Si", 0.8333, 0.3333, 0.1143], ["Si", 0.0, 0.6667, 0.1143], ["Si", 0.0, 0.1667, 0.1143], ["C", 0.1667, 0.6667, 0.1286], ["C", 0.3333, 0.0, 0.1286], ["C", 0.1667, 0.1667, 0.1286], ["C", 0.3333, 0.5, 0.1286], ["C", 0.5, 0.8333, 0.1286], ["C", 0.5, 0.3333, 0.1286], ["C", 0.6667, 0.6667, 0.1286], ["C", 0.8333, 0.0, 0.1286], ["C", 0.6667, 0.1667, 0.1286], ["C", 0.8333, 0.5, 0.1286], ["C", 0.0, 0.8333, 0.1286], ["C", 0.0, 0.3333, 0.1286], ["Si", 0.1667, 0.6667, 0.1714], ["Si", 0.3333, 0.0, 0.1714], ["Si", 0.1667, 0.1667, 0.1714], ["Si", 0.3333, 0.5, 0.1714], ["Si", 0.5, 0.8333, 0.1714], ["Si", 0.5, 0.3333, 0.1714], ["Si", 0.6667, 0.6667, 0.1714], ["Si", 0.8333, 0.0, 0.1714], ["Si", 0.6667, 0.1667, 0.1714], ["Si", 0.8333, 0.5, 0.1714], ["Si", 0.0, 0.8333, 0.1714], ["Si", 0.0, 0.3333, 0.1714], ["C", 1.0, 0.5, 0.1856], ["C", 0.1667, 0.8333, 0.1856], ["C", 0.0, 0.0, 0.1856], ["C", 0.1667, 0.3333, 0.1856], ["C", 0.3333, 0.6667, 0.1856], ["C", 0.3333, 0.1667, 0.1856], ["C", 0.5, 0.5, 0.1856], ["C", 0.6667, 0.8333, 0.1856], ["C", 0.5, 1.0, 0.1856], ["C", 0.6667, 0.3333, 0.1856], ["C", 0.8333, 0.6667, 0.1856], ["C", 0.8333, 0.1667, 0.1856], ["Si", 1.0, 0.5, 0.2285], ["Si", 0.1667, 0.8333, 0.2285], ["Si", 0.0, 0.0, 0.2285], ["Si", 0.1667, 0.3333, 0.2285], ["Si", 0.3333, 0.6667, 0.2285], ["Si", 0.3333, 0.1667, 0.2285], ["Si", 0.5, 0.5, 0.2285], ["Si", 0.6667, 0.8333, 0.2285], ["Si", 0.5, 1.0, 0.2285], ["Si", 0.6667, 0.3333, 0.2285], ["Si", 0.8333, 0.6667, 0.2285], ["Si", 0.8333, 0.1667, 0.2285], ["C", 0.1667, 0.6667, 0.2428], ["C", 0.3333, 0.0, 0.2428], ["C", 0.1667, 0.1667, 0.2428], ["C", 0.3333, 0.5, 0.2428], ["C", 0.5, 0.8333, 0.2428], ["C", 0.5, 0.3333, 0.2428], ["C", 0.6667, 0.6667, 0.2428], ["C", 0.8333, 0.0, 0.2428], ["C", 0.6667, 0.1667, 0.2428], ["C", 0.8333, 0.5, 0.2428], ["C", 0.0, 0.8333, 0.2428], ["C", 0.0, 0.3333, 0.2428], ["H", 0.1667, 0.6667, 0.2671], ["H", 0.3333, 0.0, 0.2671], ["H", 0.1667, 0.1667, 0.2671], ["H", 0.3333, 0.5, 0.2671], ["H", 0.5, 0.8333, 0.2671], ["H", 0.5, 0.3333, 0.2671], ["H", 0.6667, 0.6667, 0.2671], ["H", 0.8333, 0.0, 0.2671], ["H", 0.6667, 0.1667, 0.2671], ["H", 0.8333, 0.5, 0.2671], ["H", 0.0, 0.8333, 0.2671], ["H", 0.0, 0.3333, 0.2671], ["Zr", 0.272, 0.5233, 0.7478], ["O", 0.1506, 0.4783, 0.7089], ["O", 0.7292, 0.8662, 0.8303], ["Zr", 0.5379, 0.743, 0.8093], ["O", 0.9939, 0.1471, 0.9105], ["O", 0.1855, 0.1709, 0.7076], ["Zr", 0.6248, 0.2155, 0.8661], ["Zr", 0.2977, 0.1387, 0.7461], ["O", 0.4318, 0.5824, 0.9045], ["Zr", 0.6574, 0.7165, 0.6919], ["O", 0.6789, 0.3428, 0.961], ["O", 0.4563, 0.5428, 0.7147], ["O", 0.5028, 0.5426, 0.9623], ["O", 0.3435, 0.8002, 0.9123], ["O", 0.7123, 0.5608, 0.7181], ["O", 0.4054, 0.8384, 0.7974], ["O", 0.083, 0.9539, 0.7432], ["O", 0.6343, 0.8469, 0.7224], ["O", 0.0197, 0.6922, 0.7097], ["O", 0.8694, 0.8469, 0.708], ["Zr", 0.3447, 0.9651, 0.9348], ["O", 0.9979, 0.2256, 0.8332], ["O", 0.6703, 0.337, 0.6608], ["O", 0.319, 0.6661, 0.9656], ["O", 0.0806, 0.7846, 0.7923], ["Zr", 0.8347, 0.9508, 0.7454], ["Zr", 0.5716, 0.533, 0.7555], ["Zr", 0.4603, 0.8619, 0.8718], ["O", 0.1373, 0.4248, 0.7809], ["Zr", 0.1408, 0.2528, 0.7993], ["O", 0.3056, 0.3489, 0.8313], ["Zr", 0.476, 0.7181, 0.9363], ["O", 0.4957, 0.9914, 0.964], ["O", 0.4195, 0.6921, 0.8476], ["Ba", 0.1933, 0.4225, 0.8738], ["O", 0.6302, 0.0464, 0.8483], ["Ba", 0.5716, 0.4587, 0.9152], ["O", 0.6214, 0.9049, 0.9069], ["Ba", 0.8661, 0.7279, 0.8335], ["O", 0.0083, 0.4953, 0.964], ["O", 0.6387, 0.4008, 0.8495], ["Zr", 0.4885, 0.9048, 0.7529], ["O", 0.3275, 0.6763, 0.6589], ["Zr", 0.1642, 0.1677, 0.9337], ["O", 0.1595, 0.8287, 0.66], ["Zr", 0.259, 0.0614, 0.8707], ["Zr", 0.4776, 0.3415, 0.8164], ["O", 0.8434, 0.8242, 0.9109], ["O", 0.8316, 0.1725, 0.9599], ["O", 0.9523, 0.0731, 0.7842], ["O", 0.3583, 0.1905, 0.659], ["Zr", 0.3498, 0.3513, 0.6879], ["Zr", 0.8483, 0.376, 0.9358], ["O", 0.8713, 0.5157, 0.7658], ["Zr", 0.8057, 0.0776, 0.8154], ["O", 0.9155, 0.143, 0.7245], ["O", 0.9941, 0.9937, 0.9614], ["Zr", 0.8273, 0.5146, 0.6884], ["Zr", 0.959, 0.724, 0.7541], ["O", 0.8324, 0.67, 0.9652], ["O", 0.7832, 0.7376, 0.7665], ["O", 0.1157, 0.9732, 0.8401], ["O", 0.5734, 0.5622, 0.8051], ["O", 0.2638, 0.1414, 0.7922], ["O", 0.4687, 0.6599, 0.7664], ["O", 0.6723, 0.8432, 0.9633], ["O", 0.5975, 0.1084, 0.7295], ["O", 0.8438, 0.1792, 0.6585], ["O", 0.0035, 0.5113, 0.6609], ["O", 0.178, 0.3198, 0.9621], ["O", 0.6703, 0.9369, 0.7777], ["O", 0.3261, 0.1454, 0.9608], ["O", 0.3047, 0.9966, 0.7073], ["O", 0.4687, 0.2863, 0.7148], ["O", 0.789, 0.2841, 0.8949], ["Zr", 0.9688, 0.7641, 0.9317], ["O", 0.3133, 0.7363, 0.7302], ["Zr", 0.2725, 0.9399, 0.8077], ["O", 0.29, 0.2447, 0.8962], ["O", 0.5024, 0.0078, 0.6584], ["Zr", 0.1997, 0.6842, 0.6905], ["O", 0.0161, 0.0048, 0.6579], ["O", 0.1609, 0.9586, 0.9121], ["O", 0.8176, 0.6618, 0.6588], ["Zr", 0.8125, 0.9838, 0.9281], ["Zr", 0.9731, 0.2847, 0.6929], ["O", 0.757, 0.2179, 0.7933], ["O", 0.508, 0.5118, 0.6586], ["O", 0.3291, 0.3623, 0.759], ["Zr", 0.5035, 0.1359, 0.691], ["O", 0.4262, 0.1474, 0.8377], ["O", 0.6641, 0.8307, 0.657], ["O", 0.1694, 0.3333, 0.6602], ["O", 0.3773, 0.0144, 0.7661], ["O", 0.8985, 0.5694, 0.9137], ["Zr", 0.0897, 0.9468, 0.6935], ["O", 0.8405, 0.3583, 0.7127], ["Zr", 0.7355, 0.3093, 0.7578], ["O", 0.4642, 0.1012, 0.8975], ["O", 0.1598, 0.8315, 0.9629], ["O", 0.2987, 0.8869, 0.8543], ["O", 0.5679, 0.3444, 0.773]]}, "structure_after_r2scan": {"lattice_angstrom": [[9.228, 5.328, 0.0], [-9.228, 5.328, 0.0], [0.0, 0.0, 44.073]], "sites_fractional": [["Si", 0.0003, 0.5014, 0.6225], ["Si", 0.164, 0.8326, 0.6224], ["Si", 0.0018, 0.001, 0.6215], ["Si", 0.1659, 0.3327, 0.6224], ["Si", 0.3332, 0.6682, 0.6218], ["Si", 0.3363, 0.1693, 0.6214], ["Si", 0.5018, 0.5031, 0.6213], ["Si", 0.6665, 0.8345, 0.6205], ["Si", 0.4993, 0.999, 0.6215], ["Si", 0.6653, 0.3322, 0.6224], ["Si", 0.83, 0.6671, 0.6213], ["Si", 0.8329, 0.1667, 0.6217], ["C", 0.1657, 0.6671, 0.6079], ["C", 0.3316, 0.9996, 0.6081], ["C", 0.1685, 0.1683, 0.6076], ["C", 0.3327, 0.5005, 0.6082], ["C", 0.4991, 0.8335, 0.6072], ["C", 0.5019, 0.3356, 0.6075], ["C", 0.6662, 0.6677, 0.6066], ["C", 0.8346, 0.0014, 0.6076], ["C", 0.6661, 0.1669, 0.6078], ["C", 0.8328, 0.4996, 0.6084], ["C", 0.9986, 0.8324, 0.6077], ["C", 0.0006, 0.3351, 0.6082], ["Si", 0.1662, 0.6667, 0.5649], ["Si", 0.3326, 0.9997, 0.565], ["Si", 0.1672, 0.1671, 0.5648], ["Si", 0.333, 0.5, 0.565], ["Si", 0.4996, 0.8333, 0.5646], ["Si", 0.5006, 0.3338, 0.5647], ["Si", 0.6665, 0.6666, 0.5643], ["Si", 0.8337, 0.0003, 0.5648], ["Si", 0.6665, 0.1668, 0.5649], ["Si", 0.8332, 0.4996, 0.565], ["Si", 0.9997, 0.833, 0.5648], ["Si", 0.0004, 0.334, 0.565], ["C", 0.1667, 0.5, 0.5505], ["C", 0.3333, 0.8333, 0.5505], ["C", 0.1667, 1.0, 0.5505], ["C", 0.3333, 0.3333, 0.5505], ["C", 0.5, 0.6667, 0.5505], ["C", 0.5, 0.1667, 0.5505], ["C", 0.6667, 0.5, 0.5505], ["C", 0.8333, 0.8333, 0.5505], ["C", 0.6667, 1.0, 0.5505], ["C", 0.8333, 0.3333, 0.5505], ["C", 0.0, 0.6667, 0.5505], ["C", 0.0, 0.1667, 0.5505], ["Si", 0.1667, 0.5, 0.5075], ["Si", 0.3333, 0.8333, 0.5075], ["Si", 0.1667, 1.0, 0.5075], ["Si", 0.3333, 0.3333, 0.5075], ["Si", 0.5, 0.6667, 0.5075], ["Si", 0.5, 0.1667, 0.5075], ["Si", 0.6667, 0.5, 0.5075], ["Si", 0.8333, 0.8333, 0.5075], ["Si", 0.6667, 1.0, 0.5075], ["Si", 0.8333, 0.3333, 0.5075], ["Si", 0.0, 0.6667, 0.5075], ["Si", 0.0, 0.1667, 0.5075], ["C", 0.1667, 0.6667, 0.4932], ["C", 0.3333, 0.0, 0.4932], ["C", 0.1667, 0.1667, 0.4932], ["C", 0.3333, 0.5, 0.4932], ["C", 0.5, 0.8333, 0.4932], ["C", 0.5, 0.3333, 0.4932], ["C", 0.6667, 0.6667, 0.4932], ["C", 0.8333, 0.0, 0.4932], ["C", 0.6667, 0.1667, 0.4932], ["C", 0.8333, 0.5, 0.4932], ["C", 0.0, 0.8333, 0.4932], ["C", 0.0, 0.3333, 0.4932], ["Si", 0.1667, 0.6667, 0.4504], ["Si", 0.3333, 0.0, 0.4504], ["Si", 0.1667, 0.1667, 0.4504], ["Si", 0.3333, 0.5, 0.4504], ["Si", 0.5, 0.8333, 0.4504], ["Si", 0.5, 0.3333, 0.4504], ["Si", 0.6667, 0.6667, 0.4504], ["Si", 0.8333, 0.0, 0.4504], ["Si", 0.6667, 0.1667, 0.4504], ["Si", 0.8333, 0.5, 0.4504], ["Si", 0.0, 0.8333, 0.4504], ["Si", 0.0, 0.3333, 0.4504], ["C", 1.0, 0.5, 0.4362], ["C", 0.1667, 0.8333, 0.4362], ["C", 0.0, 0.0, 0.4362], ["C", 0.1667, 0.3333, 0.4362], ["C", 0.3333, 0.6667, 0.4362], ["C", 0.3333, 0.1667, 0.4362], ["C", 0.5, 0.5, 0.4362], ["C", 0.6667, 0.8333, 0.4362], ["C", 0.5, 1.0, 0.4362], ["C", 0.6667, 0.3333, 0.4362], ["C", 0.8333, 0.6667, 0.4362], ["C", 0.8333, 0.1667, 0.4362], ["Si", 1.0, 0.5, 0.3933], ["Si", 0.1667, 0.8333, 0.3933], ["Si", 0.0, 0.0, 0.3933], ["Si", 0.1667, 0.3333, 0.3933], ["Si", 0.3333, 0.6667, 0.3933], ["Si", 0.3333, 0.1667, 0.3933], ["Si", 0.5, 0.5, 0.3933], ["Si", 0.6667, 0.8333, 0.3933], ["Si", 0.5, 1.0, 0.3933], ["Si", 0.6667, 0.3333, 0.3933], ["Si", 0.8333, 0.6667, 0.3933], ["Si", 0.8333, 0.1667, 0.3933], ["C", 0.1667, 0.6667, 0.379], ["C", 0.3333, 0.0, 0.379], ["C", 0.1667, 0.1667, 0.379], ["C", 0.3333, 0.5, 0.379], ["C", 0.5, 0.8333, 0.379], ["C", 0.5, 0.3333, 0.379], ["C", 0.6667, 0.6667, 0.379], ["C", 0.8333, 0.0, 0.379], ["C", 0.6667, 0.1667, 0.379], ["C", 0.8333, 0.5, 0.379], ["C", 0.0, 0.8333, 0.379], ["C", 0.0, 0.3333, 0.379], ["H", 0.1667, 0.6667, 0.3547], ["H", 0.3333, 0.0, 0.3547], ["H", 0.1667, 0.1667, 0.3547], ["H", 0.3333, 0.5, 0.3547], ["H", 0.5, 0.8333, 0.3547], ["H", 0.5, 0.3333, 0.3547], ["H", 0.6667, 0.6667, 0.3547], ["H", 0.8333, 0.0, 0.3547], ["H", 0.6667, 0.1667, 0.3547], ["H", 0.8333, 0.5, 0.3547], ["H", 0.0, 0.8333, 0.3547], ["H", 0.0, 0.3333, 0.3547], ["Si", 0.0024, 0.4992, 0.0006], ["Si", 0.1643, 0.8296, 0.0008], ["Si", 0.9982, 0.9969, 0.9998], ["Si", 0.1692, 0.3312, 0.999], ["Si", 0.3296, 0.6647, 0.0017], ["Si", 0.3332, 0.1623, 0.9986], ["Si", 0.5001, 0.5071, 0.9987], ["Si", 0.6676, 0.8331, 0.0009], ["Si", 0.501, 0.9981, 0.0011], ["Si", 0.668, 0.3342, 0.9994], ["Si", 0.8315, 0.6647, 0.0017], ["Si", 0.8335, 0.1669, 0.9986], ["C", 0.1648, 0.6658, 0.0153], ["C", 0.333, 0.9979, 0.0141], ["C", 0.1671, 0.1634, 0.0134], ["C", 0.3317, 0.4982, 0.0144], ["C", 0.5005, 0.8319, 0.0149], ["C", 0.4994, 0.3347, 0.0116], ["C", 0.6666, 0.6671, 0.015], ["C", 0.834, 0.0012, 0.0136], ["C", 0.6675, 0.1672, 0.0137], ["C", 0.8335, 0.4982, 0.0145], ["C", 0.9995, 0.8327, 0.0145], ["C", 0.0015, 0.331, 0.0135], ["Si", 0.166, 0.6664, 0.0576], ["Si", 0.3329, 0.9997, 0.057], ["Si", 0.1668, 0.1659, 0.0566], ["Si", 0.3329, 0.4992, 0.057], ["Si", 0.5002, 0.833, 0.0574], ["Si", 0.4997, 0.3337, 0.0561], ["Si", 0.6662, 0.6665, 0.0573], ["Si", 0.8336, 0.0006, 0.0569], ["Si", 0.6672, 0.167, 0.0568], ["Si", 0.8332, 0.4993, 0.0572], ["Si", 0.0001, 0.8335, 0.0573], ["Si", 0.0003, 0.3326, 0.0566], ["C", 0.1667, 0.5, 0.0713], ["C", 0.3333, 0.8333, 0.0713], ["C", 0.1667, 1.0, 0.0713], ["C", 0.3333, 0.3333, 0.0713], ["C", 0.5, 0.6667, 0.0713], ["C", 0.5, 0.1667, 0.0713], ["C", 0.6667, 0.5, 0.0713], ["C", 0.8333, 0.8333, 0.0713], ["C", 0.6667, 1.0, 0.0713], ["C", 0.8333, 0.3333, 0.0713], ["C", 0.0, 0.6667, 0.0713], ["C", 0.0, 0.1667, 0.0713], ["Si", 0.1667, 0.5, 0.1143], ["Si", 0.3333, 0.8333, 0.1143], ["Si", 0.1667, 1.0, 0.1143], ["Si", 0.3333, 0.3333, 0.1143], ["Si", 0.5, 0.6667, 0.1143], ["Si", 0.5, 0.1667, 0.1143], ["Si", 0.6667, 0.5, 0.1143], ["Si", 0.8333, 0.8333, 0.1143], ["Si", 0.6667, 1.0, 0.1143], ["Si", 0.8333, 0.3333, 0.1143], ["Si", 0.0, 0.6667, 0.1143], ["Si", 0.0, 0.1667, 0.1143], ["C", 0.1667, 0.6667, 0.1286], ["C", 0.3333, 0.0, 0.1286], ["C", 0.1667, 0.1667, 0.1286], ["C", 0.3333, 0.5, 0.1286], ["C", 0.5, 0.8333, 0.1286], ["C", 0.5, 0.3333, 0.1286], ["C", 0.6667, 0.6667, 0.1286], ["C", 0.8333, 0.0, 0.1286], ["C", 0.6667, 0.1667, 0.1286], ["C", 0.8333, 0.5, 0.1286], ["C", 0.0, 0.8333, 0.1286], ["C", 0.0, 0.3333, 0.1286], ["Si", 0.1667, 0.6667, 0.1714], ["Si", 0.3333, 0.0, 0.1714], ["Si", 0.1667, 0.1667, 0.1714], ["Si", 0.3333, 0.5, 0.1714], ["Si", 0.5, 0.8333, 0.1714], ["Si", 0.5, 0.3333, 0.1714], ["Si", 0.6667, 0.6667, 0.1714], ["Si", 0.8333, 0.0, 0.1714], ["Si", 0.6667, 0.1667, 0.1714], ["Si", 0.8333, 0.5, 0.1714], ["Si", 0.0, 0.8333, 0.1714], ["Si", 0.0, 0.3333, 0.1714], ["C", 1.0, 0.5, 0.1856], ["C", 0.1667, 0.8333, 0.1856], ["C", 0.0, 0.0, 0.1856], ["C", 0.1667, 0.3333, 0.1856], ["C", 0.3333, 0.6667, 0.1856], ["C", 0.3333, 0.1667, 0.1856], ["C", 0.5, 0.5, 0.1856], ["C", 0.6667, 0.8333, 0.1856], ["C", 0.5, 1.0, 0.1856], ["C", 0.6667, 0.3333, 0.1856], ["C", 0.8333, 0.6667, 0.1856], ["C", 0.8333, 0.1667, 0.1856], ["Si", 1.0, 0.5, 0.2285], ["Si", 0.1667, 0.8333, 0.2285], ["Si", 0.0, 0.0, 0.2285], ["Si", 0.1667, 0.3333, 0.2285], ["Si", 0.3333, 0.6667, 0.2285], ["Si", 0.3333, 0.1667, 0.2285], ["Si", 0.5, 0.5, 0.2285], ["Si", 0.6667, 0.8333, 0.2285], ["Si", 0.5, 1.0, 0.2285], ["Si", 0.6667, 0.3333, 0.2285], ["Si", 0.8333, 0.6667, 0.2285], ["Si", 0.8333, 0.1667, 0.2285], ["C", 0.1667, 0.6667, 0.2428], ["C", 0.3333, 0.0, 0.2428], ["C", 0.1667, 0.1667, 0.2428], ["C", 0.3333, 0.5, 0.2428], ["C", 0.5, 0.8333, 0.2428], ["C", 0.5, 0.3333, 0.2428], ["C", 0.6667, 0.6667, 0.2428], ["C", 0.8333, 0.0, 0.2428], ["C", 0.6667, 0.1667, 0.2428], ["C", 0.8333, 0.5, 0.2428], ["C", 0.0, 0.8333, 0.2428], ["C", 0.0, 0.3333, 0.2428], ["H", 0.1667, 0.6667, 0.2671], ["H", 0.3333, 0.0, 0.2671], ["H", 0.1667, 0.1667, 0.2671], ["H", 0.3333, 0.5, 0.2671], ["H", 0.5, 0.8333, 0.2671], ["H", 0.5, 0.3333, 0.2671], ["H", 0.6667, 0.6667, 0.2671], ["H", 0.8333, 0.0, 0.2671], ["H", 0.6667, 0.1667, 0.2671], ["H", 0.8333, 0.5, 0.2671], ["H", 0.0, 0.8333, 0.2671], ["H", 0.0, 0.3333, 0.2671], ["Zr", 0.2684, 0.5127, 0.7469], ["O", 0.1422, 0.469, 0.7087], ["O", 0.7297, 0.8518, 0.8299], ["Zr", 0.5388, 0.728, 0.8085], ["O", 0.9897, 0.1425, 0.9112], ["O", 0.1804, 0.1635, 0.7086], ["Zr", 0.6176, 0.2012, 0.8649], ["Zr", 0.2939, 0.1261, 0.7462], ["O", 0.428, 0.5645, 0.9043], ["Zr", 0.6493, 0.7085, 0.6913], ["O", 0.6799, 0.3381, 0.9615], ["O", 0.4419, 0.5254, 0.715], ["O", 0.5035, 0.5377, 0.9623], ["O", 0.3462, 0.7901, 0.9119], ["O", 0.7013, 0.554, 0.7162], ["O", 0.4003, 0.8215, 0.7972], ["O", 0.0734, 0.9416, 0.743], ["O", 0.6253, 0.8345, 0.7224], ["O", 0.0135, 0.6835, 0.7099], ["O", 0.8622, 0.8412, 0.7068], ["Zr", 0.343, 0.9511, 0.9345], ["O", 0.9945, 0.213, 0.8327], ["O", 0.6648, 0.3312, 0.6606], ["O", 0.3222, 0.6675, 0.9653], ["O", 0.0742, 0.7636, 0.7925], ["Zr", 0.8293, 0.9396, 0.7451], ["Zr", 0.5642, 0.5135, 0.7544], ["Zr", 0.4615, 0.8464, 0.8712], ["O", 0.1266, 0.4082, 0.7787], ["Zr", 0.1357, 0.2416, 0.7982], ["O", 0.2994, 0.3373, 0.8305], ["Zr", 0.4759, 0.7012, 0.9362], ["O", 0.4964, 0.9933, 0.9639], ["O", 0.4221, 0.6774, 0.8469], ["Ba", 0.1903, 0.4105, 0.873], ["O", 0.6273, 0.0311, 0.8482], ["Ba", 0.5621, 0.4321, 0.9159], ["O", 0.6205, 0.887, 0.9064], ["Ba", 0.8572, 0.7042, 0.8344], ["O", 0.0035, 0.4955, 0.9636], ["O", 0.6286, 0.3853, 0.849], ["Zr", 0.481, 0.8896, 0.7532], ["O", 0.3242, 0.6719, 0.659], ["Zr", 0.161, 0.1598, 0.9343], ["O", 0.1545, 0.8228, 0.6602], ["Zr", 0.2538, 0.0451, 0.8709], ["Zr", 0.4673, 0.3248, 0.8154], ["O", 0.847, 0.8172, 0.911], ["O", 0.8311, 0.1708, 0.9606], ["O", 0.9474, 0.0625, 0.7836], ["O", 0.3544, 0.1842, 0.6588], ["Zr", 0.3419, 0.3401, 0.6869], ["Zr", 0.8446, 0.357, 0.9367], ["O", 0.8501, 0.5015, 0.7643], ["Zr", 0.8023, 0.0637, 0.8154], ["O", 0.903, 0.1339, 0.7251], ["O", 0.9924, 0.9917, 0.9616], ["Zr", 0.8204, 0.5073, 0.688], ["Zr", 0.955, 0.7135, 0.7546], ["O", 0.8311, 0.6654, 0.965], ["O", 0.7796, 0.7284, 0.7658], ["O", 0.1105, 0.9494, 0.8403], ["O", 0.5716, 0.5462, 0.8041], ["O", 0.2548, 0.1263, 0.7921], ["O", 0.465, 0.646, 0.7659], ["O", 0.67, 0.8389, 0.9633], ["O", 0.5881, 0.0966, 0.7302], ["O", 0.8385, 0.1729, 0.6585], ["O", 0.9991, 0.5066, 0.661], ["O", 0.1779, 0.3165, 0.9618], ["O", 0.6654, 0.9245, 0.7779], ["O", 0.3252, 0.1439, 0.9607], ["O", 0.3003, 0.991, 0.7072], ["O", 0.4637, 0.2791, 0.715], ["O", 0.7733, 0.2706, 0.8956], ["Zr", 0.9675, 0.7472, 0.9313], ["O", 0.3062, 0.7242, 0.7301], ["Zr", 0.2662, 0.9209, 0.8082], ["O", 0.2809, 0.2278, 0.8957], ["O", 0.4985, 0.0033, 0.6584], ["Zr", 0.1933, 0.6754, 0.6901], ["O", 0.0157, 0.0023, 0.658], ["O", 0.1589, 0.9447, 0.9121], ["O", 0.8146, 0.6565, 0.6587], ["Zr", 0.8117, 0.9715, 0.9279], ["Zr", 0.9649, 0.2747, 0.6931], ["O", 0.7523, 0.2069, 0.7945], ["O", 0.503, 0.5068, 0.6588], ["O", 0.3282, 0.3522, 0.7609], ["Zr", 0.5003, 0.1302, 0.6909], ["O", 0.4185, 0.1305, 0.837], ["O", 0.6613, 0.8275, 0.6571], ["O", 0.1656, 0.3274, 0.6601], ["O", 0.3647, 0.9945, 0.7662], ["O", 0.8919, 0.5553, 0.913], ["Zr", 0.082, 0.9368, 0.6933], ["O", 0.8296, 0.3468, 0.7119], ["Zr", 0.7278, 0.2901, 0.7577], ["O", 0.4582, 0.0888, 0.897], ["O", 0.1587, 0.8262, 0.963], ["O", 0.2979, 0.8698, 0.8542], ["O", 0.5571, 0.3216, 0.7723]]}, "definitions": "The barrier for holes is the channel's valence edge less the insulator's, and that for electrons is the insulator's conduction edge less the channel's. By our own rule, the glass's valence edge passes over one filled level for every 20 anions, which in oxides usually puts it 0.2 to 0.7 eV under the highest, and with nitrogen can put it further. Its conduction edge passes over up to as many empty levels that are spread over fewer than ten atoms.", "run_times": ["r²SCAN and HSE06 on the channel's crystal (8 atoms): 8 s on 16 vCPUs (Intel Xeon).", "melt, quench and vibrations of the glass with PET-MAD, 6 runs (99 atoms): 1,685 to 2,262 s each on 4 vCPUs (AMD EPYC, Intel Xeon).", "r²SCAN relaxation of the glass in the DFT code, 6 runs (99 atoms): 126 to 374 s each on 16 vCPUs (AMD EPYC).", "levels of the glass in the DFT code, once with HSE06 and twice with dielectric-dependent PBE0, 6 runs (99 atoms): 277 to 723 s each on 16 vCPUs (AMD EPYC, Intel Xeon).", "melt and quench of the insulator on the channel with PET-MAD, 10 runs (270 atoms): 706 to 1,478 s each on 16 vCPUs (AMD EPYC, Intel Xeon).", "r²SCAN relaxation of the stack in the DFT code, 10 runs (366 atoms): 231 to 493 s each on 16 vCPUs (AMD EPYC, Intel Xeon)."]}